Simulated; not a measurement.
{"material": "amorphous Zr₄₀Cu₃₅Al₁₅Ni₁₀", "nominal_atomic_percent": {"Al": 15, "Cu": 35, "Ni": 10, "Zr": 40}, "how_its_cells_were_made": "The learned potential PET-MAD-S 1.6 cooled 6 melts of about 100 atoms (starting temperature 2000 to 2300 K) at 22 to 26 K/ps, with its pressure corrected to DFT's, to 45% of their starting temperature, and then to 300 K in a few ps. VASP, in r²SCAN at one k-point, without spin, then relaxed each glass's atoms and volume at 0 K. So fast a quench leaves more disorder than a real glass has, and the composition may really crystallise or unmix.", "cells": 6, "density": {"method": "The volume that VASP's r²SCAN gave after the learned potential's quench.", "known_error": "Against 31 measured amorphous metals it was 3% high on average, and its root-mean-square error in a change was 9%.", "g_per_cm3": 6.84}, "resistivity": {"method": "Calculated by the Kubo–Greenwood formula, in r²SCAN without spin, by our plane-wave PAW DFT code, at 500 eV on a shifted 3×3×3 mesh. The formula's delta function is broadened to a half-width of 0.1 eV at 1/e of its height. The cells' conductivities are averaged over the axes and then over the cells. The structure is VASP's relaxed one, with no thermal motion, so the temperature enters only by the Fermi function. Spin–orbit coupling, localisation beyond the cell, and a real sample's impurities, voids and surfaces are left out.", "known_error": "It narrowly missed our bar on 93 measured amorphous metals with under 40% of Mn, Fe and Co. It was about 10% low on average, and the root-mean-square error of the logarithm was 26% (32% among films), against 53% for one constant. By a split made afterwards, the 71 that are based on transition metals give 21% against 28%, with 83% of clearly different pairs in the right order, where our bar is 85%. All ten that measure over 300 µΩ cm came out at 0.4 to 0.7 of that. Only one of the 93 held nitrogen, and none was a boride or phosphide of an early transition metal.", "numerical_tests": "In tests on other cells, a 4×4×4 mesh moved seven resistivities by −2 to +7%. In PBEsol, 200 atoms moved three glasses' by about 1%, and raised a better conductor's by 19%. Our own sum on VASP's matrix elements agreed within 3% in three cells, in r²SCAN and PBEsol.", "cautions": ["Some of these results are doubtful; see the notes after them."], "at_300_k_microohm_cm": 186.0, "its_standard_error_over_the_cells": 2.0, "by_cell_microohm_cm": {"1": 180.0, "2": 184.0, "3": 189.0, "4": 183.0, "5": 194.0, "6": 185.0}, "at_other_broadenings_microohm_cm": {"0.05 eV": 196.0, "0.2 eV": 178.0, "0.4 eV": 170.0}, "notes_on_the_results": {"cautions": ["In cells 1 and 3, the program found no broadening at which the conductivity is level at 300 K.", "Among the checked alloys that were calculated at 100 to 200 µΩ cm, one constant did as well as this method (22%), so a small difference from another such alloy may not be real."]}}, "thermal_conductivity": {"method": "The electrons' part is from the same Kubo–Greenwood sums, in r²SCAN without spin, by our plane-wave PAW DFT code. The vibrations' part is by the harmonic theory of Allen and Feldman, in r²SCAN without spin, by our plane-wave PAW DFT code. That relaxed the atoms of cells 1 and 2 again, and found the force constants by perturbation theory, at 500 eV and Γ with the levels smeared by 0.2 eV. They were interpolated to 4×4×4 wavevectors, and the theory's delta function was given a standard deviation of 0.52 meV. The structure is frozen at every temperature. Anharmonicity and the long free paths of sound waves are left out.", "known_error": "It failed our check on 17 totals from laboratories, with a root-mean-square error of the logarithm of 44%, against 42% for a guess from one resistivity for all. Without one paper's three Fe–Sn films, whose values are indirect, those are 27 and 39%. By a split made afterwards, the seven non-magnetic ones, all bulk glasses of Zr or Pd, give 9 and 15%, but are too few to judge by. The electrons' part has the resistivity's error. In five non-magnetic glasses the vibrations' part was 0.4 to 0.8 of what the measured total leaves after the Wiedemann–Franz law. Only room temperature was compared.", "total_at_300_k_w_per_m_k": 4.6, "electrons_part_at_300_k_w_per_m_k": 4.03, "their_lorenz_number_v2_per_k2": 2.49e-08, "vibrations_part_at_300_k_w_per_m_k": 0.57, "total_by_temperature_w_per_m_k": {"100 K": 1.78, "150 K": 2.51, "200 K": 3.21, "250 K": 3.9, "300 K": 4.6, "400 K": 6.0, "500 K": 7.41, "600 K": 8.84}}, "thermopower": {"method": "The same Kubo–Greenwood sums, in r²SCAN without spin, by our plane-wave PAW DFT code.", "known_error": "It isn't converged in the mesh or the broadening, and halving or doubling that flipped its sign in about a third of 270 alloys. In three papers' nine glasses, eight of them based on Ca or Ga, its sign was right, and its root-mean-square error was 4 µV/K, against 6 for guessing zero. It didn't follow their changes with composition.", "at_300_k_microvolt_per_k": 0.9, "its_standard_error_over_the_cells": 1.0, "at_other_broadenings_microvolt_per_k": {"0.05 eV": -1.9, "0.2 eV": 1.9}}, "density_of_states": {"method": "Our sums over the same levels, in r²SCAN without spin, by our plane-wave PAW DFT code, each broadened by exp(−x²/s²) with s = 0.15 eV, and counting both spins.", "known_error": "It wasn't checked against measurements. A measured Sommerfeld coefficient is larger than the bare one, by the electrons' coupling to vibrations and spins.", "at_the_fermi_level_per_ev_and_atom": 0.69, "bare_sommerfeld_coefficient_mj_per_k2_and_mole_of_atoms": 1.6, "by_depth_below_the_fermi_level_per_ev_and_atom": {"0.5 eV": 0.8, "1 eV": 0.75, "1.5 eV": 0.77, "2 eV": 1.09, "2.5 eV": 1.23, "3 eV": 1.8, "3.5 eV": 2.3, "4 eV": 2.18, "4.5 eV": 1.06, "5 eV": 0.41, "5.5 eV": 0.24, "6 eV": 0.19, "6.5 eV": 0.14, "7 eV": 0.13, "7.5 eV": 0.12, "8 eV": 0.09}}, "thermodynamics": {"method": "Our harmonic sums over the modes of cells 1 and 2, in r²SCAN without spin, by our plane-wave PAW DFT code, at constant volume and with no part for electrons or spins.", "known_error": "They weren't checked against measurements. They leave out anharmonicity, expansion, the glass transition and the configurational entropy.", "heat_capacity_j_per_g_k": {"100 K": 0.233, "150 K": 0.29, "200 K": 0.318, "250 K": 0.333, "300 K": 0.342, "400 K": 0.351, "500 K": 0.355, "600 K": 0.358}, "vibrational_entropy_at_300_k_j_per_k_and_mole_of_atoms": 34.5, "zero_point_energy_mev_per_atom": 30.8}, "run_times": ["r²SCAN ground state and Kubo–Greenwood sums in our DFT code, 6 runs (100 atoms): 241 to 319 s each on 16 vCPUs (AMD EPYC).", "r²SCAN relaxation, perturbation theory and Allen–Feldman sums in our DFT code, 2 runs (100 atoms): 907 to 939 s each on 16 vCPUs (AMD EPYC)."]}